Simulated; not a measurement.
{"formula": "NdSeF", "space_group": "P4/nmm", "property": "Seebeck coefficient against doping and temperature", "of": {"carriers": "holes"}, "method": {"name": "Boltzmann equation at a constant relaxation time, on HSE06's bands without spin–orbit coupling, as our own script fitted them to its levels and r²SCAN's", "program": "Our DFT code and BoltzTraP2 26.3.1", "known_error": "In our only tests with gaps over 1 eV in r²SCAN, on three oxides and TiCoSb, whose gaps reach 2.2 eV, it fell short of all 14 measured coefficients, typically by a third. Those tests were with spin–orbit coupling."}, "notes": ["BoltzTraP2 interpolated the bands from 178 k-points that symmetry leaves distinct, and misses further points near the edges by about 3 meV.", "Each mass is that of one parabolic band with as many holes and the same conductivity or Seebeck coefficient.", "While one sign of carrier conducts, the coefficient depends on how the relaxation time changes with energy, and not on its length. The second set of values has scattering in proportion to the density of states, which in doped crystals missed measurements by more, nearly always falling short, and sometimes had the wrong sign.", "The highest power factor is sought among the dopings of 10¹⁷ to 10²¹ per cm³ that give the coefficient the carriers' own sign, and leave the Fermi level within 0.5 eV of the gap.", "Doping only moves the Fermi level in the static crystal's bands, which is crude at 10²¹ per cm³. Phonon drag and polarons are left out, and whether the crystal can be so doped or so heated isn't calculated.", "The remaining notes are on the crystal's structure and ground state.", "Nd is calculated as trivalent, with its 4f electrons held in the core, so their moment and levels are left out. Its PAW file is pslibrary's, regenerated with an added f projector that was set by agreement with VASP.", "The gap in r²SCAN is typically 20 to 30% too narrow, by our tests."], "caution": "Some of these results are doubtful; see the notes after them.", "structure": {"origin_choice": 2, "cell": {"a": 4.042, "c": 7.156}, "sites": [["Nd", "2c", 0.25, 0.25, 0.2168], ["Se", "2c", 0.25, 0.25, 0.6474], ["F", "2a", 0.75, 0.25, 0]], "relaxed_in": "r²SCAN", "starting_structure": "a calculated one from the Materials Project"}, "values": {"net_doping_per_cm3": [1e+18, 1e+19, 1e+20, 1e+21], "seebeck_coefficient_microvolt_per_K": {"300 K": [550, 353, 167, 25], "600 K": [628, 430, 234, 66], "900 K": [674, 476, 280, 108]}, "seebeck_coefficient_with_scattering_by_density_of_states_microvolt_per_K": {"300 K": [496, 301, 133, -10], "600 K": [590, 392, 201, 11], "900 K": [631, 432, 236, 42]}, "seebeck_coefficient_by_axis_microvolt_per_K": {"a": {"300 K": [550, 354, 168, 23], "600 K": [628, 430, 234, 62], "900 K": [673, 474, 278, 104]}, "c": {"300 K": [503, 306, 120, 149], "600 K": [630, 434, 256, 204], "900 K": [759, 562, 375, 216]}}, "conductivity_over_relaxation_time_1e18_per_ohm_m_s": {"300 K": [0.054, 0.54, 5.3, 43], "600 K": [0.051, 0.51, 5.0, 38], "900 K": [0.044, 0.44, 4.3, 34]}, "conductivity_over_relaxation_time_by_axis_1e18_per_ohm_m_s": {"a": {"300 K": [0.08, 0.8, 7.9, 64], "600 K": [0.075, 0.75, 7.3, 56], "900 K": [0.065, 0.65, 6.4, 49]}, "c": {"300 K": [0.0037, 0.036, 0.28, 2.0], "600 K": [0.0026, 0.026, 0.24, 3.2], "900 K": [0.0028, 0.028, 0.28, 3.8]}}, "undoped_seebeck_coefficient_microvolt_per_K": {"900 K": -215}, "undoped_seebeck_coefficient_with_scattering_by_density_of_states_microvolt_per_K": {"900 K": -853}, "undoped_seebeck_coefficient_by_axis_microvolt_per_K": {"a": {"900 K": -151}, "c": {"900 K": -883}}, "undoped_conductivity_over_relaxation_time_1e18_per_ohm_m_s": {"900 K": 0.00016}, "undoped_conductivity_over_relaxation_time_by_axis_1e18_per_ohm_m_s": {"a": {"900 K": 0.00021}, "c": {"900 K": 4.1e-05}}, "undoped_carriers_of_each_sign_per_cm3": {"900 K": 1300000000000000.0}, "fermi_level_below_the_valence_band_top_eV": {"300 K": [-0.1, -0.04, 0.04, 0.24], "600 K": [-0.25, -0.13, 0.0, 0.22], "900 K": [-0.43, -0.25, -0.07, 0.19]}, "conductivity_mass_in_electron_masses": {"300 K": [0.52, 0.52, 0.53, 0.65], "600 K": [0.56, 0.56, 0.57, 0.74], "900 K": [0.63, 0.63, 0.65, 0.83]}, "seebeck_mass_in_electron_masses": {"300 K": [1.5, 1.5, 1.5, 0.85], "600 K": [1.4, 1.4, 1.4, 1.1], "900 K": [1.4, 1.4, 1.3, 1.3]}, "highest_power_factor_over_relaxation_time_1e10_W_per_m_K2_s": {"300 K": 15, "600 K": 31, "900 K": 45}, "doping_at_that_power_factor_per_cm3": {"300 K": 1e+20, "600 K": 2e+20, "900 K": 4e+20}, "seebeck_coefficient_at_that_power_factor_microvolt_per_K": {"300 K": 148, "600 K": 168, "900 K": 169}, "gap_of_these_bands_eV": 1.74}, "ground_state": {"method": "r²SCAN", "program": "our DFT code", "energy_above_hull_meV_per_atom": 0, "magnetic_order_without_4f_moments": "none"}, "notes_on_the_results": {"notes": ["The bands are r²SCAN's, corrected by a fit to HSE06's own levels at 60 k-points. Near the edges the fit misses a point that is left out of it by about 4 meV, on average.", "The bands have a gap of 1.74 eV, against a gap of 1.37 eV in r²SCAN. The 4f electrons of Nd are held in the core. That leaves out their moments, which would scatter the carriers, and their levels, which may lie in the gap and trap them.", "Within 0.3 eV of their top, the valence bands have maxima at Γ (one valley, shared by 2 bands), at a point near k = (0.2, 0, 0) (4 valleys, 0.28 eV lower) and at a point near k = (0.11, 0.07, 0) (4 valleys, 0.30 eV lower). Here k is in the reciprocal axes of the conventional cell. Valleys with a barrier of under 15 meV between them count as one.", "These bands leave out spin–orbit coupling, which our DFT code can't give with the PAW files that we made to hold 4f in the core. It would change the coefficient wherever it splits or moves a band's edge, and may well split the holes', which several bands share. In VASP's r²SCAN, the bands have a gap of 1.19 eV with it, and a gap of 1.36 eV without.", "The undoped values hang on the gap, and the coefficient above all on the assumption that electrons and holes have the same relaxation time. At 900 K they hold only for a perfect crystal, since a real one's defects can outnumber so few carriers. At 900 K the coefficient can be tens of μV/K off, since the sums count no state over 18 kT from the Fermi level. At 300 and 600 K the gap is too wide for the sums to give them.", "The values without an axis are for grains of all orientations side by side. It can conduct under 5% as well along c as it does at best, so the coefficient there is of little use.", "The remaining notes are on the crystal's structure and ground state.", "Only estimates put some other structures of this formula higher, so one may still be lower. They rest partly on a stored DFT result in VASP's r²SCAN+rVV10, shifted by a fit to the scale of our DFT code's r²SCAN, and partly on a structure that a learned potential relaxed, and DFT didn't."]}, "run_times": {"this_property": ["Our DFT code, r²SCAN single point with band energies, 7 runs (6 atoms, 72 k-points): from 5 s (bands at 6 k-points) to 8 s (bands at 56 k-points) on 4 vCPUs (AMD EPYC), summing to 46 s.", "Gaussian-process model of a hybrid's correction to the bands, 3 runs: 1 to 2 s each on 4 vCPUs (AMD EPYC), summing to 4 s.", "Our DFT code, HSE06 single point with band energies, 2 runs (6 atoms, 75 k-points, light settings): 1.7 min (bands at 20 k-points) and 2.4 min (bands at 28 k-points) on 16 vCPUs (AMD EPYC).", "BoltzTraP2, band interpolation and Boltzmann transport (6 atoms, 5 bands, 178 irreducible k-points): 7 s on 4 vCPUs (AMD EPYC).", "BoltzTraP2, band interpolation and search for valleys (6 atoms, 5 bands, 178 irreducible k-points): 8 s on 4 vCPUs (AMD EPYC).", "Together these used 70 vCPU-minutes."]}}